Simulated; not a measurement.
{"material": "amorphous SiO₂/largely crystalline HfO₂ with an oxide layer of 50% Sm and 50% Sr", "family": "dipole layers between amorphous silica and largely crystalline hafnia", "design": {"dopant": "Sm", "codopant": "Sr", "share": 50}, "added_cations_1e14_per_cm2": {"Sm": 3.63, "Sr": 3.63}, "method": "Learned potentials made this structure. NEP89 quenched the two films, and PET-MAD relaxed them, and then, with every mass set to 25 u, melted the middle of the stack at 5000 K, held it at 3200 K for 4.5 ps, cooled it to 1400 K in 9 ps and then to 100 K, and relaxed it. r²SCAN in our DFT code at 500 eV (PAW, Γ point, dipole correction) then relaxed it for up to 12 steps, towards 0.12 eV/Å. Atoms tagged 0 stayed where the potentials put them, and those tagged 2 moved as one body. The undoped stacks' and crystalline oxides' values were calculated beforehand in our DFT code, with the same PAW files. A threshold shift is the vacuum step of a blank, which is the same stack with a layer of HfO₂, less this stack's. The learned potential is poor for open 4f shells, so it melted Y in place of Sm, and only the DFT relaxation tells the two apart. There Sm is trivalent, with its 4f electrons held in the core, so their levels are left out of the gap.", "check_against_measurements": "This method missed its check: for six elements, differences between mean shifts were 0.32 V off, where 0.25 was allowed and predicting no change gives 0.44. That supports a large change's direction, and not its size. The other quantities are unchecked. No measured shift was compared for Sm. Measured with Sr alone, in other stacks: the most negative of five caps of unknown dose (Kirsch et al., Applied Physics Letters, 2008), whose shifts were 0.25 to 0.6 V in size (Sivasubramani et al., VLSI Symposium 2007).", "limits": "There is no silicon channel, gate metal or fixed charge, and the layer was put at the interface by hand. The potentials have no explicit long-range electrostatics. PET-MAD's energies favour large dipoles more than r²SCAN's do, so it probably exaggerates differences between layers. The slab's free faces can set its gap. The melt's height is fixed by an assumed volume for each oxide, which the added thickness mostly repeats.", "note": "This is one small glass. Its step scatters from glass to glass by 0.6 to 1.2 V, depending on the layer, so only the mean of many is a prediction. A state's shares are as our DFT code divides it among the atoms, and another division would give other shares.", "caution": "Some of these results are doubtful; see the notes after them.", "zero_of_the_shifts": "The blank only adds HfO₂ to HfO₂, which should shift nothing, yet its vacuum step lies 0.26 ± 0.05 V from that of the stack with no layer, for an unknown cause. So the zero of these shifts is unsure by about that much, and those from the blank were mostly more negative than the measured ones.", "threshold_shift_of_all_cells_V": {"mean": -0.923, "standard_error": 0.067, "cells": 128, "mean_from_the_stack_with_no_layer": -0.659}, "r2SCAN": {"vacuum_step_hafnia_less_silica_eV": -2.103, "slab_gap_eV": 3.523, "highest_filled_state_shares": {"O": 0.96, "Si": 0.03, "Hf": 0.0, "Sm": 0.01, "Sr": 0.0}, "lowest_empty_state_shares": {"O": 0.38, "Si": 0.0, "Hf": 0.61, "Sm": 0.0, "Sr": 0.0}, "threshold_shift_V": 0.208, "largest_force_left_eV_per_angstrom": 0.084, "dopants": {"Sm": {"effective_coordination_number": 5.71, "oxygen_bond_angstrom": 2.344, "share_of_its_oxygens_on_Si": 0.79, "share_of_its_oxygens_on_Hf": 0.26}, "Sr": {"effective_coordination_number": 5.9, "oxygen_bond_angstrom": 2.571, "share_of_its_oxygens_on_Si": 0.65, "share_of_its_oxygens_on_Hf": 0.48}}, "Si_O_Si_bridges": 38, "oxygens_on_one_Si": 20, "O_O_bonds": 0}, "structure_from_the_learned_potentials": {"cell_angstrom": [10.5, 10.5, 29.0], "elements": "O O O O Si Si O Si Si Si Si O O Si O O O O Si O O O Si O O O Si Si O Si Si Si Si O O O O Si O O O Si O Si O O O O Si O O O O O O Si Si O Si O O O O O Si O O O O Si O O Hf O O O O O O O O O O O O O O Hf O Hf O Hf O O Hf O O O O O Hf Hf O Hf O O O O O Hf O Hf Hf Hf O Hf O Hf O Hf O O O O O O Hf Hf Hf O Hf O O O Hf Hf Hf O O O O Hf Hf O O O Sm O O O O O Sr Sr Sr Sm Sm Sr Sm O O O", "tags": "111001101011111101001001001001000101011101111011100000110100111010100101112111121122211222112212121121212222222112221212121211122212112121121112111111111111111111", "positions_angstrom": [[1.738, 4.932, 11.157], [7.037, 2.442, 12.232], [0.053, 9.373, 14.631], [1.158, 9.436, 7.163], [10.282, 9.322, 7.969], [4.042, 9.426, 13.706], [6.812, 4.578, 17.481], [3.871, 9.848, 6.477], [0.695, 5.581, 15.242], [7.702, 5.45, 6.428], [3.403, 1.902, 10.029], [10.11, 9.747, 12.11], [7.655, 5.185, 12.396], [7.818, 6.495, 13.307], [3.146, 7.967, 9.832], [9.574, 2.691, 12.414], [6.388, 6.367, 6.229], [8.825, 1.041, 10.535], [8.786, 3.986, 8.822], [4.925, 8.612, 6.307], [10.307, 4.278, 9.325], [4.45, 1.598, 8.798], [5.206, 7.167, 6.99], [4.242, 2.635, 11.183], [5.641, 7.363, 8.555], [8.546, 9.056, 5.389], [3.59, 9.571, 9.649], [4.771, 2.083, 7.285], [7.656, 3.997, 5.694], [1.42, 4.246, 9.755], [1.164, 9.407, 5.551], [3.706, 4.853, 7.885], [9.131, 0.048, 5.792], [4.824, 4.687, 9.063], [3.899, 6.18, 6.95], [7.953, 3.495, 10.148], [9.299, 10.493, 7.422], [6.93, 9.122, 12.672], [3.15, 0.255, 13.572], [3.39, 8.107, 13.145], [9.624, 7.906, 7.508], [8.399, 2.391, 11.352], [8.086, 9.581, 13.787], [2.25, 3.282, 16.17], [4.772, 5.639, 15.676], [0.422, 7.996, 5.143], [1.991, 2.673, 9.732], [4.94, 6.458, 11.082], [4.802, 7.577, 9.95], [3.931, 3.467, 7.053], [6.352, 2.299, 7.153], [4.395, 0.877, 6.242], [0.125, 0.099, 5.085], [2.744, 9.601, 5.292], [9.254, 7.353, 13.148], [9.152, 9.985, 10.785], [9.46, 7.758, 5.873], [7.686, 5.972, 14.835], [7.792, 2.586, 6.499], [8.871, 6.288, 5.653], [5.546, 9.887, 13.021], [6.186, 3.284, 15.131], [6.65, 7.568, 12.942], [8.246, 1.367, 5.51], [4.858, 4.265, 14.876], [8.867, 2.793, 7.711], [1.57, 6.175, 14.057], [2.251, 5.004, 8.584], [7.91, 5.144, 8.034], [9.601, 8.913, 13.45], [3.472, 9.816, 8.065], [10.085, 9.405, 9.587], [2.426, 4.157, 19.459], [5.097, 9.203, 10.238], [1.459, 9.503, 23.912], [7.72, 9.311, 11.235], [8.342, 6.048, 20.178], [9.925, 4.597, 15.059], [5.586, 6.724, 19.457], [6.702, 6.004, 23.914], [1.703, 7.813, 18.855], [0.077, 6.782, 16.166], [1.774, 7.752, 22.095], [9.517, 9.507, 23.862], [9.514, 6.012, 23.869], [0.25, 1.973, 19.34], [8.535, 1.128, 17.963], [5.554, 0.755, 23.483], [4.304, 4.262, 21.902], [8.146, 6.008, 22.393], [0.642, 0.305, 17.287], [3.661, 7.787, 19.622], [4.304, 0.755, 21.897], [7.03, 4.257, 22.099], [7.174, 7.929, 19.331], [7.029, 0.756, 22.098], [3.872, 4.557, 18.233], [4.26, 6.015, 23.86], [5.92, 1.914, 18.797], [1.941, 2.8, 17.723], [5.558, 4.256, 23.486], [9.161, 0.765, 19.831], [7.028, 7.756, 22.101], [6.949, 2.309, 17.072], [1.777, 0.755, 22.095], [9.556, 0.756, 21.908], [9.516, 2.506, 23.863], [6.703, 9.506, 23.914], [1.775, 4.258, 22.089], [2.892, 9.504, 22.378], [4.261, 9.507, 23.852], [1.714, 0.557, 18.944], [4.686, 0.772, 19.752], [0.312, 0.754, 23.49], [9.555, 4.258, 21.91], [5.554, 7.756, 23.487], [3.005, 9.702, 20.261], [0.312, 4.255, 23.49], [8.662, 2.164, 15.75], [0.309, 7.753, 23.493], [1.795, 4.831, 16.219], [1.458, 6.001, 23.913], [3.001, 5.985, 20.304], [1.459, 2.508, 23.906], [4.043, 7.713, 17.622], [8.13, 9.497, 20.269], [5.213, 5.777, 17.623], [2.895, 6.006, 22.381], [8.144, 9.506, 22.391], [4.261, 2.507, 23.851], [9.319, 4.318, 19.795], [6.703, 2.506, 23.91], [9.114, 7.718, 18.373], [5.536, 9.414, 19.331], [8.146, 2.506, 22.389], [5.151, 9.487, 17.105], [2.893, 2.508, 22.377], [6.321, 0.497, 16.449], [8.338, 2.567, 20.322], [9.557, 7.753, 21.908], [3.649, 0.271, 18.034], [0.019, 7.813, 19.76], [10.264, 2.194, 17.05], [4.304, 7.754, 21.899], [1.114, 2.378, 15.421], [4.606, 4.481, 13.281], [8.254, 3.634, 14.003], [4.324, 9.213, 15.324], [6.779, 8.146, 17.336], [9.387, 3.913, 17.818], [2.989, 2.227, 20.132], [3.689, 3.164, 15.421], [1.988, 8.238, 15.939], [0.963, 1.14, 13.264], [8.681, 9.721, 16.357], [5.768, 4.35, 10.961], [8.697, 5.814, 16.725], [4.968, 1.789, 13.308], [3.022, 6.084, 12.45], [0.241, 9.832, 19.813], [0.61, 5.111, 19.595], [2.938, 0.34, 10.429]]}, "structure_after_r2SCAN": {"cell_angstrom": [10.5, 10.5, 29.0], "elements": "O O O O Si Si O Si Si Si Si O O Si O O O O Si O O O Si O O O Si Si O Si Si Si Si O O O O Si O O O Si O Si O O O O Si O O O O O O Si Si O Si O O O O O Si O O O O Si O O Hf O O O O O O O O O O O O O O Hf O Hf O Hf O O Hf O O O O O Hf Hf O Hf O O O O O Hf O Hf Hf Hf O Hf O Hf O Hf O O O O O O Hf Hf Hf O Hf O O O Hf Hf Hf O O O O Hf Hf O O O Sm O O O O O Sr Sr Sr Sm Sm Sr Sm O O O", "tags": "111001101011111101001001001001000101011101111011100000110100111010100101112111121122211222112212121121212222222112221212121211122212112121121112111111111111111111", "positions_angstrom": [[1.701, 4.962, 11.151], [7.151, 2.526, 12.26], [0.058, 9.694, 14.583], [1.158, 9.436, 7.163], [10.282, 9.322, 7.969], [4.114, 9.686, 13.623], [6.848, 4.859, 17.449], [3.871, 9.848, 6.477], [0.821, 5.973, 15.191], [7.702, 5.45, 6.428], [3.434, 1.929, 10.051], [10.177, 9.977, 12.054], [7.743, 5.468, 12.292], [7.85, 6.762, 13.23], [3.216, 8.017, 9.918], [9.69, 2.837, 12.302], [6.388, 6.367, 6.229], [8.889, 1.165, 10.445], [8.786, 3.986, 8.822], [4.925, 8.612, 6.307], [10.31, 4.265, 9.312], [4.45, 1.598, 8.798], [5.206, 7.167, 6.99], [4.265, 2.645, 11.218], [5.641, 7.363, 8.555], [8.546, 9.056, 5.389], [3.621, 9.626, 9.651], [4.771, 2.083, 7.285], [7.656, 3.997, 5.694], [1.413, 4.255, 9.753], [1.164, 9.407, 5.551], [3.706, 4.853, 7.885], [9.131, 0.048, 5.792], [4.806, 4.723, 9.063], [3.899, 6.18, 6.95], [7.958, 3.552, 10.147], [9.299, 10.493, 7.422], [6.967, 9.372, 12.601], [3.22, 0.52, 13.626], [3.449, 8.432, 12.967], [9.624, 7.906, 7.508], [8.47, 2.469, 11.324], [8.117, 9.879, 13.702], [2.337, 3.616, 16.067], [4.887, 5.935, 15.591], [0.422, 7.996, 5.143], [2.012, 2.692, 9.769], [5.092, 6.602, 11.095], [4.891, 7.682, 9.953], [3.931, 3.467, 7.053], [6.352, 2.299, 7.153], [4.395, 0.877, 6.242], [0.125, 0.099, 5.085], [2.744, 9.601, 5.292], [9.276, 7.64, 13.114], [9.212, 10.116, 10.724], [9.46, 7.758, 5.873], [7.734, 6.221, 14.747], [7.792, 2.586, 6.499], [8.871, 6.288, 5.653], [5.591, 10.159, 12.912], [6.292, 3.571, 15.109], [6.67, 7.836, 12.934], [8.246, 1.367, 5.51], [4.962, 4.544, 14.824], [8.867, 2.793, 7.711], [1.585, 6.63, 13.968], [2.251, 5.004, 8.584], [7.91, 5.144, 8.034], [9.631, 9.198, 13.396], [3.472, 9.816, 8.065], [10.13, 9.438, 9.581], [2.517, 4.482, 19.368], [5.168, 9.312, 10.16], [1.561, 9.844, 23.829], [7.774, 9.472, 11.174], [8.458, 6.411, 20.072], [10.062, 4.969, 15.04], [5.671, 7.059, 19.375], [6.804, 6.346, 23.832], [1.757, 8.167, 18.809], [0.238, 7.138, 16.177], [1.876, 8.094, 22.012], [9.619, 9.849, 23.78], [9.615, 6.354, 23.787], [0.352, 2.272, 19.24], [8.63, 1.422, 17.901], [5.656, 1.097, 23.401], [4.406, 4.604, 21.819], [8.248, 6.35, 22.31], [0.775, 0.597, 17.212], [3.727, 8.111, 19.537], [4.406, 1.097, 21.814], [7.132, 4.599, 22.016], [7.237, 8.291, 19.242], [7.131, 1.098, 22.016], [3.948, 4.894, 18.147], [4.362, 6.356, 23.777], [6.032, 2.226, 18.739], [1.995, 3.186, 17.629], [5.66, 4.598, 23.404], [9.255, 1.097, 19.752], [7.13, 8.098, 22.019], [7.061, 2.648, 17.024], [1.879, 1.097, 22.012], [9.658, 1.098, 21.826], [9.618, 2.848, 23.781], [6.805, 9.848, 23.832], [1.876, 4.6, 22.006], [2.994, 9.846, 22.296], [4.363, 9.849, 23.769], [1.811, 0.848, 18.883], [4.778, 1.104, 19.662], [0.413, 1.096, 23.407], [9.657, 4.6, 21.827], [5.656, 8.097, 23.405], [3.106, 10.035, 20.184], [0.414, 4.597, 23.408], [8.779, 2.411, 15.7], [0.411, 8.095, 23.41], [1.973, 5.184, 16.056], [1.56, 6.343, 23.83], [3.074, 6.318, 20.224], [1.561, 2.85, 23.823], [4.1, 8.047, 17.559], [8.229, 9.83, 20.203], [5.287, 6.105, 17.538], [2.996, 6.348, 22.299], [8.246, 9.848, 22.308], [4.363, 2.849, 23.768], [9.392, 4.645, 19.709], [6.805, 2.848, 23.828], [9.191, 8.148, 18.278], [5.642, 9.753, 19.241], [8.248, 2.848, 22.307], [5.224, 9.8, 17.002], [2.995, 2.849, 22.294], [6.382, 0.83, 16.376], [8.443, 2.897, 20.251], [9.658, 8.095, 21.826], [3.741, 0.593, 17.943], [0.063, 8.182, 19.69], [10.384, 2.499, 16.986], [4.405, 8.096, 21.816], [1.202, 2.702, 15.328], [4.697, 4.676, 13.228], [8.41, 3.894, 13.933], [4.45, 9.43, 15.225], [6.841, 8.441, 17.238], [9.412, 4.178, 17.752], [3.083, 2.551, 20.041], [3.803, 3.444, 15.393], [1.987, 8.743, 15.882], [1.09, 1.413, 13.127], [8.714, 10.088, 16.26], [5.828, 4.442, 10.975], [8.765, 6.199, 16.686], [5.072, 2.012, 13.398], [3.02, 6.349, 12.297], [0.335, 10.175, 19.781], [0.692, 5.386, 19.478], [2.951, 0.37, 10.446]]}, "notes_on_the_results": {"known_limit": "Where our DFT code holds a lanthanide's 4f shell in the core, it uses pslibrary's PAW files with an added f projector. That projector was set by agreement with VASP, so a repeat in VASP isn't wholly independent. "}, "run_times": ["melt and quench of 2 cells with the learned potential PET-MAD, 64 runs (162 atoms): 2,085 to 5,682 s each on 4 vCPUs (AMD EPYC, Intel Xeon).", "r²SCAN relaxation in our DFT code, 128 runs (162 atoms): 158 to 825 s each on 16 vCPUs (AMD EPYC, Intel Xeon).", "HSE06 single point in our DFT code, 4 runs (162 atoms): 717 to 1,024 s each on 16 vCPUs (Intel Xeon)."]}